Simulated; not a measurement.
{"formula": "Li3Hg", "space_group": "Fm-3m", "property": "relaxed structure and formation energy", "method": {"name": "r²SCAN", "program": "our DFT code", "known_error": "On alloys and other crystals with few anions or none in our tests, it missed measured formation enthalpies by 0.05 eV per atom and volumes by 1.5% on average. Its competing phases and elements may have used one too. Put on one zero, their energies agreed within 0.13 meV per atom in nine of ten, but about one magnetic run in fifty ended in another state."}, "notes": ["A learned potential took the relaxation's first steps, and DFT finished it. No distortion of lower symmetry was looked for, except any that an order of spins or orbitals brings, so the crystal may be unstable against one.", "The values with spin–orbit coupling rest on a further run, with no atom moved. All the others leave it out. In our tests on six compounds, our DFT code and VASP differed by 0.01 eV per atom on average in the coupling's effect on the formation energy.", "The hull is built from a list of measured and predicted phases of these elements, in the same method. Most of those were relaxed by a learned potential and then loosely by DFT, which in a few left the potential's cell as it was.", "The states at the Fermi level are averaged over about 0.1 eV.", "A label such as Li1 counts that element's sites, in the structure's order.", "The formation energy is relative to bcc Li and solid Hg."], "values": {"formation_energy_eV_per_atom": -0.284, "energy_above_hull_meV_per_atom": 0, "cohesive_energy_eV_per_atom": 1.58, "band_gap_eV": 0.0, "states_at_fermi_level_per_eV_per_atom": 0.39, "unenhanced_sommerfeld_coefficient_mJ_per_K2_per_mol_of_atoms": 0.92, "density_g_per_cm3": 5.35, "volume_Å3_per_atom": 17.19, "magnetic_order": "none", "formation_energy_with_spin_orbit_eV_per_atom": -0.317, "band_gap_with_spin_orbit_eV": 0.0, "states_at_fermi_level_with_spin_orbit_per_eV_per_atom": 0.4, "dimensions_of_bonding": 3, "is_polar": false, "nearest_neighbours_Å": {"Li–Hg": 2.82, "Li–Li": 2.82}, "neighbours": {"Li1": "8 Li at 2.82 Å and 6 Hg at 3.25 Å", "Li2": "4 Hg at 2.82 Å and 10 Li (4 at 2.82 and 6 at 3.25 Å)", "Hg": "14 Li (8 at 2.82 and 6 at 3.25 Å)"}, "lowest_mixture_of_other_formulas": [{"formula": "Li8Hg3", "space_group": "C2/m", "share_of_atoms": 0.688, "formation_energy_eV_per_atom": -0.295, "structure_is_from": "Alexandria"}, {"formula": "Li4Hg", "space_group": "I4/m", "share_of_atoms": 0.312, "formation_energy_eV_per_atom": -0.236, "structure_is_from": "Alexandria"}], "energy_above_that_mixture_meV_per_atom": -7}, "measured": ["Measured at an unlisted temperature: a = 6.561 Å (Zintl and Schneider, Zeitschrift für Elektrochemie und angewandte physikalische Chemie, 1935; COD 1539517). Cells that old were often given in kX units, and so may be 0.2% too short. The relaxed volume is 2.6% smaller.", "Measured: volume 17.65 Å³/atom (diffraction)."], "structure": {"cell": {"a": 6.504}, "sites": [["Li", "4a", 0, 0, 0], ["Li", "8c", 0.25, 0.25, 0.25], ["Hg", "4b", 0.5, 0.5, 0.5]], "relaxed_in": "r²SCAN", "before_relaxation": {"source": "a measured one from the Crystallography Open Database", "space_group": "Fm-3m", "cell": {"a": 6.561}, "sites": [["Li", "4a", 0, 0, 0], ["Li", "8c", 0.25, 0.25, 0.25], ["Hg", "4b", 0.5, 0.5, 0.5]]}}, "notes_on_the_results": {"notes": ["Another structure of this formula, one from the Materials Project in space group I4/mmm, is level with the crystal, and has nearly the same volume.", "The relaxed crystal is itself among the listed phases, and the Materials Project or the COD lists a sample in its space group.", "No moments survive from a start with parallel spins. The first, coarse run had moments, which died in the relaxation."]}, "run_times": {"relaxation_and_ground_state": ["Our DFT code, r²SCAN single point, 3 runs (4 atoms): from 3 s (8×8×8 k-mesh, spin-polarised, light settings) to 4 s (8×8×8 k-mesh, light settings) on 4 vCPUs (AMD EPYC), summing to 11 s.", "Our DFT code, r²SCAN relaxation, 3 runs (4 atoms): from 5 s (8×8×8 k-mesh, spin-polarised, 4 steps) to 8 s (15×15×15 k-mesh, 5 steps) on 4 vCPUs (AMD EPYC), summing to 20 s.", "Our DFT code, r²SCAN single point with band energies (4 atoms, 9×9×9 k-mesh, bands at 108 k-points): 4 s on 4 vCPUs (AMD EPYC).", "Our DFT code, r²SCAN single point with density of states (4 atoms, 2,000 k-points): 5 s on 4 vCPUs (AMD EPYC).", "Our DFT code, r²SCAN+SOC single point with density of states (4 atoms, 2,000 k-points): 5 s on 16 vCPUs (AMD EPYC).", "Together these used 4.0 vCPU-minutes."]}}